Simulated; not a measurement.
{"formula": "Mg3WPd12", "space_group": "P4/mmm", "property": "plasma frequency and Fermi velocity", "method": {"name": "r²SCAN", "program": "The DFT code and BoltzTraP2 26.3.1", "known_error": "In our tests on 28 metals, its plasma frequencies missed the measured ones by 13% in the median and were mostly too high, most of all in the magnets Fe and FeSn, at 1.7 and 2.6 times the measured."}, "notes": ["BoltzTraP2 interpolated the bands from 1377 irreducible k-points. The sums over the Fermi surface are at 300 K, without spin–orbit coupling. The plasma frequency is Drude's, unscreened. All electrons are taken to have one mean free path λ, which isn't calculated. Correlations that make electrons heavier are left out."], "values": {"plasma_frequency_eV": 3.28, "rms_fermi_velocity_1e5_m_per_s": 3.05, "resistivity_times_mean_free_path_1e-16_ohm_m2": 17.0, "lowest_plasma_frequency_eV": 2.39, "highest_plasma_frequency_eV": 3.65, "resistivity_times_mean_free_path_along_best_axis_1e-16_ohm_m2": 14.6, "resistivity_times_mean_free_path_along_worst_axis_1e-16_ohm_m2": 25.4}, "structure": {"cell": {"a": 3.907, "c": 15.837}, "sites": [["Mg", "1a", 0, 0, 0], ["Mg", "2g", 0, 0, 0.2484], ["W", "1b", 0, 0, 0.5], ["Pd", "1c", 0.5, 0.5, 0], ["Pd", "1d", 0.5, 0.5, 0.5], ["Pd", "2h", 0.5, 0.5, 0.2539], ["Pd", "4i", 0, 0.5, 0.1258], ["Pd", "4i", 0, 0.5, 0.3816]], "relaxed_in": "r²SCAN", "starting_structure": "a calculated one from the Alexandria database"}, "ground_state": {"method": "r²SCAN", "program": "dft", "energy_above_hull_meV_per_atom": 15, "magnetic_order": "none"}, "notes_on_the_results": {"notes": ["The plasma frequency is 3.65 eV in the ab plane and 2.39 along c, with a root mean square of 3.28. On their own k-mesh, these sums have 0.67 states per eV and atom at the Fermi level.", "The resistivity times λ is 14.6 × 10⁻¹⁶ Ω m² in the ab plane and 25.4 along c, with a harmonic mean of 17.0."]}, "run_times": {"this_property": ["r²SCAN single point with band energies, 11 runs (16 atoms, 196 k-points): from 9 s (bands at 98 k-points) to 48 s (bands at 320 k-points) on 16 vCPUs, summing to 4.7 min.", "BoltzTraP2, band interpolation and Boltzmann transport, 5 runs (16 atoms, 13 bands): from 5 s (44 irreducible k-points) to 15 s (1,377 irreducible k-points) on 4 vCPUs, summing to 36 s.", "Together these used 78 vCPU-minutes."]}}